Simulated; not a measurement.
{"material": "amorphous SiO₂/largely crystalline HfO₂ with an oxide layer of 50% Be and 50% Zr", "family": "dipole layers between amorphous silica and largely crystalline hafnia", "design": {"dopant": "Zr", "codopant": "Be", "share": 50}, "added_cations_1e14_per_cm2": {"Be": 3.63, "Zr": 3.63}, "method": "Learned potentials made this structure. NEP89 quenched the two films, and PET-MAD relaxed them, and then, with every mass set to 25 u, melted the middle of the stack at 5000 K, held it at 3200 K for 4.5 ps, cooled it to 1400 K in 9 ps and then to 100 K, and relaxed it. r²SCAN at 500 eV (PAW, Γ point, dipole correction) then relaxed it for up to 12 steps, towards 0.12 eV/Å. Atoms tagged 0 stayed where the potentials put them, and those tagged 2 moved as one body. The undoped stacks' and crystalline oxides' values were calculated beforehand in the DFT code, with the same PAW files. A threshold shift is the vacuum step of a blank, which is the same stack with a layer of HfO₂, less this stack's.", "check_against_measurements": "This method missed its check: for six elements, differences between mean shifts were 0.32 V off, where 0.25 was allowed and predicting no change gives 0.44. That supports a large change's direction, and not its size. The other quantities are unchecked. No measured shift was compared for Be. No measured shift was compared for Zr.", "limits": "There is no silicon channel, gate metal or fixed charge, and the layer was put at the interface by hand. The potentials have no explicit long-range electrostatics. PET-MAD's energies favour large dipoles more than r²SCAN's do, so it probably exaggerates differences between layers. The slab's free faces can set its gap. The melt's height is fixed by an assumed volume for each oxide, which the added thickness mostly repeats.", "note": "This is one small glass. Its step scatters from glass to glass by 0.6 to 1.2 V, depending on the layer, so only the mean of many is a prediction. A state's shares are as the DFT code divides it among the atoms, and another division would give other shares.", "zero_of_the_shifts": "The blank only adds HfO₂ to HfO₂, which should shift nothing, yet its vacuum step lies 0.26 ± 0.05 V from that of the stack with no layer, for an unknown cause. So the zero of these shifts is unsure by about that much, and those from the blank were mostly more negative than the measured ones.", "threshold_shift_of_all_cells_V": {"mean": 0.034, "standard_error": 0.067, "cells": 128, "mean_from_the_stack_with_no_layer": 0.299}, "r2SCAN": {"vacuum_step_hafnia_less_silica_eV": -1.347, "slab_gap_eV": 4.072, "highest_filled_state_shares": {"O": 0.94, "Si": 0.01, "Hf": 0.01, "Be": 0.0, "Zr": 0.04}, "lowest_empty_state_shares": {"O": 0.39, "Si": 0.0, "Hf": 0.6, "Be": 0.0, "Zr": 0.01}, "threshold_shift_V": 0.58, "largest_force_left_eV_per_angstrom": 0.077, "dopants": {"Be": {"effective_coordination_number": 3.56, "oxygen_bond_angstrom": 1.634, "share_of_its_oxygens_on_Si": 0.42, "share_of_its_oxygens_on_Hf": 0.75}, "Zr": {"effective_coordination_number": 4.64, "oxygen_bond_angstrom": 2.047, "share_of_its_oxygens_on_Si": 0.28, "share_of_its_oxygens_on_Hf": 0.72}}, "Si_O_Si_bridges": 42, "oxygens_on_one_Si": 11, "O_O_bonds": 0}, "structure_from_the_learned_potentials": {"cell_angstrom": [10.5, 10.5, 28.0], "elements": "O Si Si O O Si Si O O Si O O O O O O Si Si O O O O O Si O O O O O Si O O Si Si Si O O O O O Si O Si O O Si O Si O O O O O O Si Si Si O Si O Si O O O O O Si Si Si O O O O O Hf O O O O O Hf O Hf O Hf O O O O Hf O O O O O Hf O Hf Hf O Hf O O Hf Hf O O O O Hf O O Hf O O Hf Hf O Hf Hf O Hf Hf O O O Hf O O O O Hf O Hf O O Hf Hf O O O O O O Be O O O O O Zr O O O Zr O Zr Be Be Zr O O O Be", "tags": "10001001011011011111001100001111101001110010110010011001110010110010011122221221212122121122222112222121121211221221121211111121211221122211111111111111111111111111", "positions_angstrom": [[0.74, 3.811, 10.458], [0.858, 0.258, 6.394], [0.683, 7.931, 6.046], [0.767, 7.976, 7.676], [8.272, 1.692, 12.932], [5.648, 7.048, 6.301], [1.409, 3.101, 6.459], [2.241, 6.802, 10.368], [6.904, 7.275, 5.248], [3.102, 8.544, 14.244], [1.501, 5.412, 12.446], [8.52, 2.298, 7.922], [6.164, 3.34, 14.065], [7.228, 10.04, 11.722], [2.857, 6.079, 7.766], [5.568, 1.219, 12.687], [1.716, 6.921, 11.944], [7.072, 1.144, 11.976], [8.743, 8.112, 10.707], [4.639, 9.948, 11.129], [10.346, 3.455, 6.201], [1.143, 9.414, 5.512], [2.889, 3.094, 13.06], [9.466, 8.486, 12.19], [4.306, 6.373, 5.645], [8.108, 4.556, 6.7], [7.948, 8.412, 7.333], [8.141, 2.042, 5.448], [9.888, 9.9, 12.933], [7.789, 2.717, 9.386], [9.736, 5.762, 10.865], [2.875, 0.546, 12.659], [5.617, 6.301, 11.169], [8.178, 8.204, 5.712], [6.078, 9.243, 10.896], [1.36, 10.481, 7.917], [1.685, 6.778, 5.518], [2.363, 1.961, 10.581], [6.399, 9.295, 9.323], [4.378, 9.509, 13.857], [8.206, 0.493, 6.002], [6.148, 6.028, 7.449], [9.877, 4.208, 11.201], [6.993, 0.261, 7.097], [2.814, 7.635, 12.935], [4.402, 0.065, 12.609], [1.627, 2.932, 8.046], [8.802, 3.104, 6.525], [0.618, 9.294, 10.244], [5.395, 8.51, 7.03], [6.852, 3.969, 8.951], [8.868, 3.268, 10.408], [4.732, 6.307, 9.794], [9.749, 0.4, 6.516], [2.838, 5.842, 6.172], [1.956, 3.218, 9.626], [8.466, 6.559, 10.335], [7.143, 5.818, 10.941], [6.639, 9.308, 7.765], [1.596, 1.596, 5.826], [2.139, 1.878, 12.207], [2.412, 4.269, 5.886], [5.85, 7.828, 11.587], [6.99, 1.698, 10.384], [9.667, 7.594, 5.523], [8.064, 9.692, 5.007], [3.214, 5.909, 9.383], [0.899, 9.18, 8.767], [7.376, 5.182, 8.017], [8.388, 6.202, 8.75], [0.661, 2.014, 12.868], [3.132, 4.318, 9.656], [4.641, 6.558, 21.181], [4.311, 8.308, 22.992], [3.162, 10.058, 22.566], [7.119, 4.808, 22.946], [8.651, 6.716, 17.102], [9.564, 8.311, 22.989], [7.162, 10.062, 20.987], [3.449, 3.186, 17.71], [0.498, 1.309, 21.46], [0.665, 6.658, 17.367], [5.755, 4.808, 21.468], [8.552, 8.318, 19.076], [3.165, 3.058, 22.564], [1.867, 4.814, 22.942], [5.975, 2.93, 17.369], [7.168, 6.552, 20.985], [1.016, 4.798, 19.214], [7.348, 10.076, 18.833], [4.638, 3.058, 21.173], [4.637, 10.061, 21.182], [9.889, 6.562, 21.176], [1.866, 1.309, 22.932], [9.563, 4.814, 22.993], [2.094, 10.084, 18.844], [3.273, 1.212, 19.278], [8.418, 6.559, 22.569], [5.753, 1.311, 21.471], [9.561, 1.304, 22.988], [8.416, 3.06, 22.574], [5.784, 10.206, 17.484], [1.913, 3.062, 20.98], [1.821, 2.865, 18.877], [4.902, 4.699, 17.509], [7.168, 3.059, 20.988], [8.626, 10.022, 17.231], [9.889, 3.063, 21.184], [5.999, 1.334, 19.394], [9.644, 1.284, 16.846], [9.882, 10.059, 21.171], [7.122, 8.308, 22.938], [1.089, 4.126, 13.816], [1.913, 10.056, 20.979], [1.917, 6.558, 20.98], [7.348, 3.028, 18.876], [7.394, 6.623, 18.842], [4.307, 1.313, 22.992], [5.016, 8.332, 17.114], [3.165, 6.558, 22.567], [7.696, 5.447, 14.803], [4.618, 1.381, 17.828], [2.027, 6.74, 18.829], [1.79, 9.412, 14.772], [3.236, 5.864, 17.507], [0.366, 7.69, 12.267], [0.504, 4.813, 21.465], [4.814, 5.194, 15.591], [1.87, 8.311, 22.936], [10.256, 4.523, 15.305], [0.765, 8.394, 19.292], [8.416, 10.058, 22.568], [7.119, 1.313, 22.947], [9.904, 8.401, 17.487], [3.26, 8.382, 18.531], [4.309, 4.804, 22.987], [0.502, 8.312, 21.461], [5.751, 8.31, 21.468], [10.101, 0.717, 14.965], [0.751, 1.204, 19.362], [5.973, 4.763, 19.345], [8.499, 1.447, 18.738], [0.412, 2.92, 17.412], [4.896, 5.459, 12.325], [1.968, 10.121, 16.129], [0.801, 10.061, 17.199], [6.395, 8.312, 15.709], [8.392, 7.783, 13.176], [9.784, 8.462, 15.425], [3.213, 0.105, 16.92], [10.089, 4.902, 17.248], [3.583, 7.652, 15.564], [5.882, 6.535, 17.543], [6.051, 8.342, 19.251], [7.993, 7.384, 15.045], [8.45, 2.717, 16.179], [4.486, 4.277, 13.82], [10.436, 9.642, 14.534], [9.808, 0.98, 13.32], [8.126, 3.625, 14.366], [8.531, 4.683, 18.638], [9.643, 4.084, 12.81], [2.535, 5.003, 14.878], [3.335, 5.998, 15.795]]}, "structure_after_r2SCAN": {"cell_angstrom": [10.5, 10.5, 28.0], "elements": "O Si Si O O Si Si O O Si O O O O O O Si Si O O O O O Si O O O O O Si O O Si Si Si O O O O O Si O Si O O Si O Si O O O O O O Si Si Si O Si O Si O O O O O Si Si Si O O O O O Hf O O O O O Hf O Hf O Hf O O O O Hf O O O O O Hf O Hf Hf O Hf O O Hf Hf O O O O Hf O O Hf O O Hf Hf O Hf Hf O Hf Hf O O O Hf O O O O Hf O Hf O O Hf Hf O O O O O O Be O O O O O Zr O O O Zr O Zr Be Be Zr O O O Be", "tags": "10001001011011011111001100001111101001110010110010011001110010110010011122221221212122121122222112222121121211221221121211111121211221122211111111111111111111111111", "positions_angstrom": [[0.907, 3.765, 10.468], [0.858, 0.258, 6.394], [0.683, 7.931, 6.046], [0.767, 7.976, 7.676], [8.469, 1.646, 12.86], [5.648, 7.048, 6.301], [1.409, 3.101, 6.459], [2.36, 6.802, 10.251], [6.904, 7.275, 5.248], [3.354, 8.46, 14.061], [1.7, 5.403, 12.339], [8.52, 2.298, 7.922], [6.484, 3.246, 13.955], [7.363, 10.026, 11.687], [2.857, 6.079, 7.766], [5.708, 1.215, 12.658], [1.926, 6.898, 11.834], [7.221, 1.129, 11.953], [8.94, 8.134, 10.491], [4.787, 9.96, 11.058], [10.346, 3.455, 6.201], [1.143, 9.414, 5.512], [3.098, 3.015, 12.83], [9.74, 8.523, 11.937], [4.306, 6.373, 5.645], [8.108, 4.556, 6.7], [7.948, 8.412, 7.333], [8.141, 2.042, 5.448], [10.11, 9.915, 12.742], [7.838, 2.746, 9.372], [9.898, 5.772, 10.746], [3.023, 0.483, 12.57], [5.761, 6.294, 11.078], [8.178, 8.204, 5.712], [6.208, 9.214, 10.889], [1.36, 10.481, 7.917], [1.685, 6.778, 5.518], [2.519, 1.876, 10.426], [6.496, 9.242, 9.322], [4.607, 9.477, 13.753], [8.206, 0.493, 6.002], [6.148, 6.028, 7.449], [10.016, 4.221, 11.104], [6.993, 0.261, 7.097], [3.102, 7.584, 12.732], [4.56, 0.053, 12.54], [1.627, 2.932, 8.046], [8.802, 3.104, 6.525], [0.637, 9.369, 10.244], [5.395, 8.51, 7.03], [6.852, 3.969, 8.951], [8.98, 3.336, 10.293], [4.848, 6.318, 9.724], [9.749, 0.4, 6.516], [2.838, 5.842, 6.172], [2.086, 3.191, 9.574], [8.624, 6.572, 10.216], [7.299, 5.867, 10.849], [6.639, 9.308, 7.765], [1.596, 1.596, 5.826], [2.306, 1.797, 12.046], [2.412, 4.269, 5.886], [5.95, 7.804, 11.581], [7.1, 1.723, 10.397], [9.667, 7.594, 5.523], [8.064, 9.692, 5.007], [3.337, 5.882, 9.323], [0.899, 9.18, 8.767], [7.376, 5.182, 8.017], [8.471, 6.174, 8.655], [0.837, 1.963, 12.704], [3.27, 4.286, 9.589], [5.061, 6.447, 20.809], [4.731, 8.196, 22.62], [3.583, 9.947, 22.194], [7.54, 4.697, 22.574], [9.034, 6.588, 16.78], [9.984, 8.2, 22.617], [7.583, 9.95, 20.614], [3.857, 3.088, 17.354], [0.919, 1.197, 21.088], [1.047, 6.557, 17.026], [6.176, 4.696, 21.096], [8.925, 8.197, 18.753], [3.586, 2.946, 22.192], [2.288, 4.702, 22.57], [6.331, 2.814, 16.953], [7.589, 6.441, 20.612], [1.416, 4.693, 18.863], [7.699, 9.96, 18.493], [5.059, 2.947, 20.801], [5.057, 9.95, 20.81], [10.31, 6.45, 20.804], [2.286, 1.197, 22.56], [9.983, 4.702, 22.621], [2.49, 9.994, 18.49], [3.682, 1.108, 18.946], [8.839, 6.447, 22.197], [6.174, 1.199, 21.099], [9.981, 1.193, 22.616], [8.837, 2.948, 22.202], [6.109, 10.07, 17.154], [2.333, 2.951, 20.608], [2.268, 2.77, 18.521], [5.306, 4.588, 17.158], [7.589, 2.948, 20.616], [8.997, 9.937, 16.953], [10.309, 2.951, 20.812], [6.406, 1.253, 19.004], [10.095, 1.19, 16.763], [10.303, 9.947, 20.799], [7.542, 8.197, 22.566], [1.344, 4.048, 13.634], [2.333, 9.944, 20.607], [2.338, 6.446, 20.608], [7.779, 2.914, 18.409], [7.802, 6.489, 18.502], [4.728, 1.202, 22.62], [5.388, 8.18, 16.812], [3.585, 6.446, 22.195], [7.968, 5.35, 14.537], [5.0, 1.274, 17.463], [2.402, 6.652, 18.478], [2.038, 9.329, 14.523], [3.642, 5.745, 17.241], [0.607, 7.696, 12.151], [0.924, 4.701, 21.093], [5.134, 5.163, 15.267], [2.29, 8.199, 22.564], [10.504, 4.428, 15.085], [1.154, 8.306, 18.941], [8.837, 9.946, 22.196], [7.54, 1.201, 22.575], [10.262, 8.281, 17.174], [3.63, 8.3, 18.165], [4.73, 4.693, 22.615], [0.923, 8.201, 21.089], [6.172, 8.198, 21.096], [10.342, 0.713, 14.8], [1.129, 1.112, 18.95], [6.386, 4.612, 18.964], [8.911, 1.3, 18.541], [0.916, 2.838, 17.044], [5.081, 5.336, 12.159], [2.264, 10.099, 15.82], [1.13, 9.978, 16.895], [6.715, 8.219, 15.368], [8.648, 7.779, 12.898], [10.078, 8.397, 15.136], [3.503, 0.108, 16.566], [10.466, 4.774, 17.027], [3.849, 7.536, 15.333], [6.298, 6.406, 17.201], [6.424, 8.22, 18.897], [8.311, 7.294, 14.743], [8.85, 2.799, 16.33], [4.762, 4.101, 13.616], [10.666, 9.615, 14.301], [10.02, 0.963, 13.168], [8.433, 3.528, 14.299], [8.954, 4.627, 18.445], [9.827, 4.044, 12.696], [2.83, 4.829, 14.707], [3.66, 5.884, 15.538]]}, "run_times": ["melt and quench of 2 cells with the learned potential PET-MAD, 64 runs (164 atoms): 2,131 to 5,766 s each on 4 vCPUs (AMD EPYC, Intel Xeon).", "r²SCAN relaxation, 128 runs (164 atoms): 101 to 643 s each on 16 vCPUs (AMD EPYC, Intel Xeon).", "HSE06 single point, 4 runs (164 atoms): 531 to 794 s each on 16 vCPUs (AMD EPYC, Intel Xeon)."]}